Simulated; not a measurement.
{"molecule": "BF3(SMe2)", "what": "The cross section and rate for the ionisation of (dimethyl sulfide)trifluoroboron by electrons, with its polarisability, in the gas", "formula": "C2H6BF3S", "ligands": {"SMe2": "dimethyl sulfide"}, "about": "Each species is calculated as one molecule in vacuum, in its lowest form found. Molecules are chosen to fill series, and some have never been made.", "series": ["The ions of MF3(SMe2), in the gas", "The ions of B(SMe2)X3, in the gas", "The ions of BF3L (L neutral), in the gas"], "method": {"structure": "The lowest form found of the neutral, a singlet, from starts that the learned potential OrbMol-v2 proposed. It was relaxed in ωB97X-D3(BJ), in PySCF.", "cross_section": "The binary-encounter-Bethe (BEB) model of Kim and Rudd (Phys. Rev. A 50, 3954), a formula with no fitted constant, on the binding and kinetic energies of Hartree–Fock orbitals from PySCF 2.15.1. Those are in def2-TZVP. The level with the largest share (95%) of the orbital that ωB97X-D3(BJ)'s ion lacks is moved to ωB97M-V's vertical ionisation energy, as is any that lies above that, and the others keep Hartree–Fock's energies, which are often too deep. The rates depend strongly on those levels, so they're rougher than the peak. It's the total over all the ions that a collision gives, but leaves out excitation followed by autoionisation. Orbitals of like energies are listed together. Atoms beyond Ne have that basis uncontracted, and SBKJC core potentials, after Huo and Kim (Chem. Phys. Lett. 319, 576). Ionisation from those cores is left out.", "on_G₀W₀'s_levels": "The same sum, on ωB97X-D3(BJ)'s orbitals in that basis, with their binding energies from PySCF's G₀W₀ (density-fitted, by analytic continuation), and with no level moved. Each estimates a band of the photoelectron spectrum, without spin–orbit coupling, though beyond about 20 eV a real band often breaks up into satellites. Levels that DFT puts deeper than 40 eV only keep DFT's energies, and are marked so. A level's make-up is Löwdin's, in the free atoms' orbitals.", "dipole_and_polarisability": "ωB97M-V without its VV10 term, in PySCF, with all electrons in x2c-TZVPPall and diffuse functions. The polarisability is the electronic part alone, from the dipole in small static fields."}, "checks_against_measurements": ["On 13 measured peak cross sections of main-group molecules (etchants, CO2 and halides of Si, Ga, Ge and Sn), BEB on Hartree–Fock's levels is off by a mean of 1.54 Å² (20.6%), and it misses the limits that were set beforehand (20% in values, 50% in their differences, and 85% of those with the right sign). Its mean signed error is -9.8%, and its largest is 3.71 Å². Its differences between related molecules are 38% off, and 10 of the 11 that are clearly not zero have the right sign. On those 13, BEB on G₀W₀'s levels is off by 22.7%, and misses the limits too. On 7 more (alcohols, oxides of nitrogen and C2H2), which are too few to judge, the two are off by 12.5% and 20.6%, or 16.1% and 19.5% with a rough value for SiMe4.", "The rates, and the cross sections away from the peak, aren't checked.", "On 240 measured photoelectron bands up to 20 eV, of 50 small closed-shell molecules with no metal (matched in order), G₀W₀ is off by a mean of 0.24 eV (1.6%) and at most 1.0 eV, which passes the limit of 3% that was set beforehand. On 58 measured first bands of closed shells, many with heavy atoms, G₀W₀ is off by a mean of 0.15 eV (1.3%) and at most 0.5 eV, which passes the limit of 3% that was set beforehand. Radicals' aren't checked.", "On 16 measured polarisabilities (of hydrides, halides, three metallocenes and OsO4), ωB97M-V is off by a mean of 0.31 Å³ (3.6%), which passes the limit of 6% that was set beforehand, as do its trends. It had no case like this one, so this counts as unchecked."], "vertical_ionisation_energy_eV": {"ωB97M-V": 10.46, "PBE0-D3(BJ)": 10.32, "r²SCAN-D4": 10.13, "B2GP-PLYP-D3(BJ)": 10.5, "CCSD(T)": 10.64}, "Hartree–Fock_orbitals_[binding_eV,kinetic_eV,electrons]": [[11.3, 30.2, 2, "moved to the ionisation energy"], [13.2, 31.0, 2], [14.7, 29.8, 2], [16.2, 61.3, 4], [16.6, 48.5, 2], [16.6, 71.7, 2], [17.1, 39.5, 2], [17.2, 67.7, 4], [17.5, 79.2, 2], [17.8, 50.7, 2], [19.3, 57.0, 2], [20.0, 76.0, 4], [21.5, 74.1, 2], [23.5, 30.1, 2], [26.9, 34.1, 2], [30.5, 21.6, 2], [42.6, 105.0, 4], [43.8, 98.2, 2], [210.2, 296.9, 2], [307.1, 435.9, 4], [714.8, 1013.3, 6]], "BEB_cross_section_Å²": {"12 eV": 0.192, "15 eV": 0.689, "20 eV": 2.48, "30 eV": 6.49, "50 eV": 10.6, "70 eV": 12.0, "100 eV": 12.3, "200 eV": 10.5, "500 eV": 6.57, "1000 eV": 4.09}, "its_peak": {"eV": 93, "Å²": 12.3}, "BEB_rate_coefficient_for_Maxwellian_electrons_m³_per_s": {"kT = 2 eV": {"value": 1.2e-16, "with_the_methods'_highest_and_lowest_ionisation_energies": [1.1e-16, 1.4e-16]}, "kT = 3 eV": {"value": 1.2e-15, "with_the_methods'_highest_and_lowest_ionisation_energies": [1.1e-15, 1.3e-15]}, "kT = 5 eV": {"value": 9.5e-15, "with_the_methods'_highest_and_lowest_ionisation_energies": [9.3e-15, 1e-14]}, "kT = 10 eV": {"value": 6.3e-14, "with_the_methods'_highest_and_lowest_ionisation_energies": [6.2e-14, 6.4e-14]}}, "on_G₀W₀'s_levels": {"G₀W₀_levels_[binding_eV,kinetic_eV,electrons,make-up]": [[10.8, 35.4, 2, "68% S 3p"], [12.6, 35.1, 2, "46% S 3p, 20% C 2p"], [14.0, 92.7, 2, "99% F 2p"], [14.3, 58.5, 4, "48% F 2p, 29% C 2p"], [14.6, 85.0, 2, "93% F 2p"], [15.2, 82.6, 4, "94% F 2p"], [15.5, 32.5, 2, "56% C 2p, 33% H 1s"], [15.9, 29.4, 2, "51% C 2p, 23% H 1s"], [15.9, 47.1, 2, "36% F 2p, 35% C 2p"], [16.5, 26.6, 2, "54% C 2p, 27% H 1s"], [17.6, 59.2, 4, "60% F 2p"], [17.9, 75.8, 2, "84% F 2p"], [19.3, 75.8, 2, "72% F 2p"], [21.1, 28.9, 2, "25% H 1s, 24% S 3s"], [24.0, 35.0, 2, "52% C 2s, 34% H 1s"], [26.3, 21.4, 2, "38% S 3s, 29% C 2s"], [36.5, 105.8, 4, "84% F 2s"], [37.6, 97.5, 2, "79% F 2s"], [189.4, 296.5, 2, "99% B 1s", "DFT's"], [281.0, 435.5, 4, "99% C 1s", "DFT's"], [673.0, 1012.8, 6, "100% F 1s", "DFT's"]], "BEB_cross_section_Å²": {"12 eV": 0.128, "15 eV": 0.708, "20 eV": 3.25, "30 eV": 7.91, "50 eV": 12.4, "70 eV": 13.8, "100 eV": 14.0, "200 eV": 11.9, "500 eV": 7.35, "1000 eV": 4.56}, "its_peak": {"eV": 90, "Å²": 14.1}, "BEB_rate_coefficient_for_Maxwellian_electrons_m³_per_s": {"kT = 2 eV": 1.2e-16, "kT = 3 eV": 1.3e-15, "kT = 5 eV": 1.2e-14, "kT = 10 eV": 7.6e-14}, "agreement": "Its first level, at 10.77 eV, is 3% above ωB97M-V's vertical ionisation energy. Its peak is 15% above that on Hartree–Fock's levels, and its rate at kT = 3 eV is 16% above theirs."}, "in_ωB97M-V": {"dipole_moment_D": 5.22, "mean_polarisability_Å³": 9.46}, "atoms_in_ωB97X-D3(BJ)_Å": "B 0.000 0.000 0.000; F 0.903 -0.222 -1.003; F -0.667 1.184 -0.077; F -0.733 -1.087 0.364; C 2.256 -1.184 1.626; S 1.254 0.297 1.714; C 2.380 1.523 1.053; H 1.610 -2.023 1.917; H 3.100 -1.108 2.325; H 2.610 -1.334 0.597; H 3.218 1.677 1.746; H 1.809 2.456 0.951; H 2.738 1.204 0.066", "run_times": ["ωB97X-D3(BJ) relaxations of a neutral species, with its vibrations, and its single points in four functionals and with spin–orbit coupling, and its ions at that structure, its Hartree–Fock orbitals and its dipole in small fields, in PySCF (13 atoms): 485 s on 8 vCPUs (AMD EPYC).", "ωB97X-D3(BJ) single points of a neutral and its cation, with the neutral's Hartree–Fock orbitals and G0W0 levels, in PySCF (13 atoms): 97 s on 4 vCPUs (AMD EPYC)."]}